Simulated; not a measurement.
{"series": "The ions of ZrH₃₋ₙFₙ, in the gas", "what_changes": "the number of H ligands that F replaces, n", "about": "These values are gathered from the members' own records, and the series may have further members that aren't given here. A pair of members is compared in the methods that have both. The methods disagree on it if two put it in opposite orders, each by more than any stated margin, and it's otherwise too close to tell if one is within that margin. Signs are counted likewise. A percentage is null where the mean size is within the margin. Agreement between methods doesn't show that they're right.", "quantities": [{"quantity": "the vertical ionisation energy, in eV", "methods_and_checks": ["Single points in PySCF, in a triple-zeta basis with diffuse functions (quadruple zeta for CCSD(T)), on ωB97X-D3(BJ) structures, with a shared spin–orbit shift and, unless the value is vertical, zero-point energy. A member may never have been made. The check that follows covers only the members that are marked as within it. On 24 measured vertical ionisation energies of transition metals' compounds (d⁰ and d¹⁰ halides and oxides, metallocenes and two carbonyls), ωB97M-V is off by a mean of 0.22 eV (2.3%), which passes the limit of 5% that was set beforehand, as do its trends."], "members": [{"member": "ZrH3", "ωB97M-V": 7.65, "PBE0-D3(BJ)": 7.68, "r²SCAN-D4": 7.7, "B2GP-PLYP-D3(BJ)": 7.7, "CCSD(T)": 7.66}, {"member": "ZrH2F", "ωB97M-V": 7.81, "PBE0-D3(BJ)": 7.86, "r²SCAN-D4": 7.84, "B2GP-PLYP-D3(BJ)": 7.86, "CCSD(T)": 7.83}, {"member": "ZrHF2", "ωB97M-V": 8.04, "PBE0-D3(BJ)": 8.11, "r²SCAN-D4": 8.06, "B2GP-PLYP-D3(BJ)": 8.09, "CCSD(T)": 8.08}, {"member": "ZrF3", "note": "It's within the check.", "ωB97M-V": 8.15, "PBE0-D3(BJ)": 8.24, "r²SCAN-D4": 8.16, "B2GP-PLYP-D3(BJ)": 8.19, "CCSD(T)": 8.19}], "agreement": {"margin": 0.05, "all methods": {"on_each_member's_sign": {"agree": 4, "disagree": 0}, "on_each_pair's_order": {"agree": 6, "disagree": 0}}, "PBE0-D3(BJ) against ωB97M-V": {"on_each_member's_sign": {"agree": 4, "disagree": 0}, "on_each_pair's_order": {"agree": 6, "disagree": 0}, "mean_difference": 0.06, "mean_absolute_difference_as_percent_of_the_mean_size": 0.8, "mean_absolute_difference_in_changes_between_members_as_percent_of_their_mean_size": 11.6}, "r²SCAN-D4 against ωB97M-V": {"on_each_member's_sign": {"agree": 4, "disagree": 0}, "on_each_pair's_order": {"agree": 6, "disagree": 0}, "mean_difference": 0.0275, "mean_absolute_difference_as_percent_of_the_mean_size": 0.3, "mean_absolute_difference_in_changes_between_members_as_percent_of_their_mean_size": 7.5}, "B2GP-PLYP-D3(BJ) against ωB97M-V": {"on_each_member's_sign": {"agree": 4, "disagree": 0}, "on_each_pair's_order": {"agree": 6, "disagree": 0}, "mean_difference": 0.0475, "mean_absolute_difference_as_percent_of_the_mean_size": 0.6, "mean_absolute_difference_in_changes_between_members_as_percent_of_their_mean_size": 1.7}, "CCSD(T) against ωB97M-V": {"on_each_member's_sign": {"agree": 4, "disagree": 0}, "on_each_pair's_order": {"agree": 6, "disagree": 0}, "mean_difference": 0.0275, "mean_absolute_difference_as_percent_of_the_mean_size": 0.3, "mean_absolute_difference_in_changes_between_members_as_percent_of_their_mean_size": 6.4}}}, {"quantity": "the adiabatic ionisation energy, in eV", "methods_and_checks": ["Single points in PySCF, in a triple-zeta basis with diffuse functions (quadruple zeta for CCSD(T)), on ωB97X-D3(BJ) structures, with a shared spin–orbit shift and, unless the value is vertical, zero-point energy. A member may never have been made. Each ion has the lowest form that any start reached. Other isomers weren't searched for, and may lie lower. The check that follows covers only the members that are marked as within it. On 23 measured adiabatic ionisation energies of transition metals' compounds (small oxides, carbonyls, Cp compounds and three monofluorides), ωB97M-V is off by a mean of 0.22 eV (2.9%), which passes the limit of 5% that was set beforehand, as do its trends."], "members": [{"member": "ZrH3", "ωB97M-V": 7.41, "PBE0-D3(BJ)": 7.46, "r²SCAN-D4": 7.51, "B2GP-PLYP-D3(BJ)": 7.44, "CCSD(T)": 7.42}, {"member": "ZrH2F", "ωB97M-V": 7.51, "PBE0-D3(BJ)": 7.54, "r²SCAN-D4": 7.54, "B2GP-PLYP-D3(BJ)": 7.54, "CCSD(T)": 7.52}, {"member": "ZrHF2", "ωB97M-V": 7.69, "PBE0-D3(BJ)": 7.71, "r²SCAN-D4": 7.67, "B2GP-PLYP-D3(BJ)": 7.74, "CCSD(T)": 7.72}, {"member": "ZrF3", "ωB97M-V": 7.88, "PBE0-D3(BJ)": 7.91, "r²SCAN-D4": 7.85, "B2GP-PLYP-D3(BJ)": 7.94, "CCSD(T)": 7.93}], "agreement": {"margin": 0.05, "all methods": {"on_each_member's_sign": {"agree": 4, "disagree": 0}, "on_each_pair's_order": {"agree": 5, "disagree": 0, "too_close_to_tell": 1}}, "PBE0-D3(BJ) against ωB97M-V": {"on_each_member's_sign": {"agree": 4, "disagree": 0}, "on_each_pair's_order": {"agree": 6, "disagree": 0}, "mean_difference": 0.0325, "mean_absolute_difference_as_percent_of_the_mean_size": 0.4, "mean_absolute_difference_in_changes_between_members_as_percent_of_their_mean_size": 5.7}, "r²SCAN-D4 against ωB97M-V": {"on_each_member's_sign": {"agree": 4, "disagree": 0}, "on_each_pair's_order": {"agree": 5, "disagree": 0, "too_close_to_tell": 1}, "mean_difference": 0.02, "mean_absolute_difference_as_percent_of_the_mean_size": 0.6, "mean_absolute_difference_in_changes_between_members_as_percent_of_their_mean_size": 27.7}, "B2GP-PLYP-D3(BJ) against ωB97M-V": {"on_each_member's_sign": {"agree": 4, "disagree": 0}, "on_each_pair's_order": {"agree": 6, "disagree": 0}, "mean_difference": 0.0425, "mean_absolute_difference_as_percent_of_the_mean_size": 0.6, "mean_absolute_difference_in_changes_between_members_as_percent_of_their_mean_size": 6.9}, "CCSD(T) against ωB97M-V": {"on_each_member's_sign": {"agree": 4, "disagree": 0}, "on_each_pair's_order": {"agree": 6, "disagree": 0}, "mean_difference": 0.025, "mean_absolute_difference_as_percent_of_the_mean_size": 0.3, "mean_absolute_difference_in_changes_between_members_as_percent_of_their_mean_size": 8.8}}}, {"quantity": "the adiabatic electron affinity, in eV", "methods_and_checks": ["Single points in PySCF, in a triple-zeta basis with diffuse functions (quadruple zeta for CCSD(T)), on ωB97X-D3(BJ) structures, with a shared spin–orbit shift and, unless the value is vertical, zero-point energy. A member may never have been made. Each ion has the lowest form that any start reached. Other isomers weren't searched for, and may lie lower. The check that follows covers only the members that are marked as within it. On 36 measured adiabatic electron affinities of transition metals' compounds (mostly oxides and carbonyls, with only two halides), ωB97M-V is off by a mean of 0.20 eV (9.8%), which passes the limit of 12% that was set beforehand, as do its trends."], "members": [{"member": "ZrH3", "note": "It's within the check. The singlet of ZrH3⁻ lies too close to its triplet to be sure of its spin.", "ωB97M-V": 0.72, "PBE0-D3(BJ)": 0.78, "r²SCAN-D4": 0.82, "B2GP-PLYP-D3(BJ)": 0.63, "CCSD(T)": 0.71}, {"member": "ZrH2F", "note": "The methods disagree on the spin of ZrH2F⁻: the singlet is lower in B2GP-PLYP-D3(BJ), by up to 0.04 eV. The relaxed ZrH2F⁻ is taken as the triplet in every method.", "ωB97M-V": 0.75, "PBE0-D3(BJ)": 0.82, "r²SCAN-D4": 0.83, "B2GP-PLYP-D3(BJ)": 0.67, "CCSD(T)": 0.74}, {"member": "ZrHF2", "ωB97M-V": 0.82, "PBE0-D3(BJ)": 0.8, "r²SCAN-D4": 0.85, "B2GP-PLYP-D3(BJ)": 0.81, "CCSD(T)": 0.93}, {"member": "ZrF3", "ωB97M-V": 1.01, "PBE0-D3(BJ)": 0.9, "r²SCAN-D4": 0.83, "B2GP-PLYP-D3(BJ)": 1.02, "CCSD(T)": 1.12}], "agreement": {"margin": 0.05, "all methods": {"on_each_member's_sign": {"agree": 4, "disagree": 0}, "on_each_pair's_order": {"agree": 0, "disagree": 0, "too_close_to_tell": 6}}, "PBE0-D3(BJ) against ωB97M-V": {"on_each_member's_sign": {"agree": 4, "disagree": 0}, "on_each_pair's_order": {"agree": 3, "disagree": 0, "too_close_to_tell": 3}, "mean_difference": 0.0, "mean_absolute_difference_as_percent_of_the_mean_size": 7.9, "mean_absolute_difference_in_changes_between_members_as_percent_of_their_mean_size": 66.0}, "r²SCAN-D4 against ωB97M-V": {"on_each_member's_sign": {"agree": 4, "disagree": 0}, "on_each_pair's_order": {"agree": 0, "disagree": 0, "too_close_to_tell": 6}, "mean_difference": 0.0075, "mean_absolute_difference_as_percent_of_the_mean_size": 11.8, "mean_absolute_difference_in_changes_between_members_as_percent_of_their_mean_size": 94.7}, "B2GP-PLYP-D3(BJ) against ωB97M-V": {"on_each_member's_sign": {"agree": 4, "disagree": 0}, "on_each_pair's_order": {"agree": 5, "disagree": 0, "too_close_to_tell": 1}, "mean_difference": -0.0425, "mean_absolute_difference_as_percent_of_the_mean_size": 5.8, "mean_absolute_difference_in_changes_between_members_as_percent_of_their_mean_size": 39.4}, "CCSD(T) against ωB97M-V": {"on_each_member's_sign": {"agree": 4, "disagree": 0}, "on_each_pair's_order": {"agree": 5, "disagree": 0, "too_close_to_tell": 1}, "mean_difference": 0.05, "mean_absolute_difference_as_percent_of_the_mean_size": 7.3, "mean_absolute_difference_in_changes_between_members_as_percent_of_their_mean_size": 51.1}}}, {"quantity": "the peak of the total cross section for ionisation by electrons, in Å²", "methods_and_checks": ["The binary-encounter-Bethe (BEB) model, on PySCF's Hartree–Fock orbitals with its threshold moved to DFT's ionisation energy, or on G₀W₀'s levels from ωB97X-D3(BJ). Both have core potentials beyond Ne. On 1 measured peak cross section of a transition metal's compound, BEB on Hartree–Fock's levels is off by 0.30 Å² (2.0%), but that is too few to judge."], "members": [{"member": "ZrH3", "BEB on Hartree–Fock's levels": 6.81, "BEB on G₀W₀'s levels": 7.32}, {"member": "ZrH2F", "BEB on Hartree–Fock's levels": 6.48, "BEB on G₀W₀'s levels": 7.26}, {"member": "ZrHF2", "BEB on Hartree–Fock's levels": 6.4, "BEB on G₀W₀'s levels": 7.44}, {"member": "ZrF3", "BEB on Hartree–Fock's levels": 6.55, "BEB on G₀W₀'s levels": 7.85}], "agreement": {"BEB on G₀W₀'s levels against BEB on Hartree–Fock's levels": {"on_each_member's_sign": {"agree": 4, "disagree": 0}, "on_each_pair's_order": {"agree": 3, "disagree": 3}, "mean_difference": 0.907, "mean_absolute_difference_as_percent_of_the_mean_size": 13.8, "mean_absolute_difference_in_changes_between_members_as_percent_of_their_mean_size": 202.3}}}, {"quantity": "the mean static electronic polarisability, in Å³", "methods_and_checks": ["ωB97M-V without its VV10 term, in PySCF, with all electrons in x2c-TZVPPall and diffuse functions. The polarisability is the electronic part alone, from the dipole in small static fields. The check that follows covers only the members that are marked as within it. On 16 measured polarisabilities (of hydrides, halides, three metallocenes and OsO4), ωB97M-V is off by a mean of 0.31 Å³ (3.6%), which passes the limit of 6% that was set beforehand, as do its trends."], "members": [{"member": "ZrH3", "ωB97M-V": 9.11}, {"member": "ZrH2F", "ωB97M-V": 8.47}, {"member": "ZrHF2", "ωB97M-V": 7.59}, {"member": "ZrF3", "ωB97M-V": 6.65}]}]}